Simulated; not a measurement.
{"formula": "Ba2AsS3Br", "space_group": "Pnma", "property": "Bader charges", "method": {"name": "r²SCAN+rVV10, with Bader's analysis of the density", "program": "our DFT code", "known_error": "In our tests on over 100 crystals, our DFT code's and VASP's mean charges of an element differed by 0.01 e in the median, and by about 0.3 e at most, in perchlorates, where our DFT code's match a calculation with all the electrons."}, "notes": ["A Bader charge is not an oxidation state: in a salt it's usually smaller, and in an alloy it also counts how the atoms share the space.", "Our own script averages the atoms' charges, and gives any maximum of the density on a bond between two like atoms of a non-metal or metalloid to those atoms.", "The remaining notes are on the crystal's structure and ground state.", "The gap in r²SCAN+rVV10 is typically 20 to 30% too narrow, by our tests."], "structure": {"cell": {"a": 12.082, "b": 6.841, "c": 9.664}, "sites": [["Ba", "4c", 0.129, 0.25, 0.1544], ["Ba", "4c", 0.1608, 0.25, 0.6902], ["As", "4c", 0.4067, 0.25, 0.9725], ["S", "4c", 0.394, 0.25, 0.2037], ["S", "8d", 0.2094, 0.5046, 0.4221], ["Br", "4c", 0.4458, 0.25, 0.6059]], "relaxed_in": "r²SCAN+rVV10", "starting_structure": "a calculated one from the Open Quantum Materials Database"}, "values": {"mean_charges_e": {"Ba": 1.51, "As": 0.73, "S": -0.99, "Br": -0.79}, "mean_basin_volumes_Å3": {"Ba": 26.5, "As": 20.8, "S": 29.4, "Br": 37.6}}, "ground_state": {"method": "r²SCAN+rVV10", "program": "our DFT code", "energy_above_hull_meV_per_atom": 0, "magnetic_order": "none"}, "run_times": {"this_property": ["Our DFT code, r²SCAN+rVV10 single point with Bader charges (28 atoms, 48 k-points): 40 s on 16 vCPUs (Intel Xeon)."]}}